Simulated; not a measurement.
{"formula": "SrMg3SnN4", "space_group": "Cm", "property": "refractive index and optical absorption", "method": {"name": "r²SCAN by independent particles, moved to HSE06's gap, without excitons, local fields, phonons or spin–orbit coupling", "program": "dft", "known_error": "In our tests on 54 crystals with direct gaps over 1.2 eV, it missed the refractive index measured below the gap by 3% on average, while Abbe numbers were about a quarter too high, and absorption near the edge was often only half the measured."}, "notes": ["The onsets share the error of HSE06's gap. In our tests on 150 semiconductors to which it gave 1 to 4 eV, HSE06 missed the measured gap by 0.3 eV on average, and was up to about 1 eV too narrow in ionic ones.", "The remaining notes are on the crystal's structure and ground state.", "The gap in r²SCAN is typically 20 to 30% too narrow, by our tests."], "caution": "Some of these results are doubtful; see the notes after them.", "structure": {"cell": {"a": 12.083, "b": 3.453, "c": 8.53, "beta": 134.4}, "sites": [["Sr", "2a", 0, 0, 0], ["Mg", "2a", 0.176, 0, 0.8396], ["Mg", "2a", 0.3687, 0, 0.5541], ["Mg", "2a", 0.8035, 0, 0.1846], ["Sn", "2a", 0.6291, 0, 0.458], ["N", "2a", 0.2334, 0, 0.6591], ["N", "2a", 0.3999, 0, 0.1829], ["N", "2a", 0.5886, 0, 0.8559], ["N", "2a", 0.7475, 0, 0.3628]], "relaxed_in": "r²SCAN", "starting_structure": "a calculated one, made by putting other elements into a structure from the Materials Project or the Crystallography Open Database and relaxing it with the learned potential PET-OMat"}, "values": {"refractive_index_at_long_wavelengths": 2.3, "electronic_permittivity": 5.3, "refractive_index_at_589_nm": 2.53, "refractive_index_at_589_nm_by_polarisation": {"along b": 2.51, "along a": 2.51, "perpendicular to the ab plane": 2.57}, "birefringence_at_long_wavelengths": 0.082, "birefringence_at_589_nm": 0.061, "abbe_number": null, "onset_of_direct_absorption_at_1_per_μm_eV": 2.19, "onset_above_band_gap_eV": 0.16, "onset_of_direct_absorption_at_10_per_μm_eV": 3.1, "direct_absorption_at_589_nm_per_μm": 0.44, "efficiency_of_an_ideal_solar_cell_0.5_μm_thick_by_direct_absorption_percent": 17.9}, "ground_state": {"method": "r²SCAN", "program": "dft", "energy_above_hull_meV_per_atom": 34, "magnetic_order": "none"}, "notes_on_the_results": {"notes": ["Every transition is moved up by 0.63 eV, which makes the least direct gap 2.05 eV, as in HSE06. The band gap in HSE06 is 2.03 eV, and without phonons nothing is absorbed between the two.", "The transition across r²SCAN's least direct gap, at Γ, is weak: its Kane energy 2|p|²/m is 0.93 eV, as a mean over polarisations. The first transition at that point whose mean Kane energy is 1 eV or more lies 0.13 eV higher.", "Some polarisation reaches 1 per μm at 2.09 eV, and at 2.31 eV all of them do, a spread of 0.23 eV. The first polarisation lies along b and the last nearly perpendicular to the bc plane, 90° apart.", "Up to 9 eV, the mean ε₂, smoothed by 0.1 eV, has peaks of 5.5 at 5.5 eV and 5.3 at 6.7 eV.", "Light of 589 nm lies above the direct gap, so the index there is the real part of a complex one, which we haven't tested and which can change fast with the wavelength. The mean index rises by 0.1459 from 656 to 486 nm, for an Abbe number of 10.5, which doesn't count, since the crystal absorbs at or near those wavelengths.", "Sunlight (AM1.5G) offers 13.9 mA/cm² above the band gap of 2.03 eV, of which a film 500 nm thick on a mirror, with no reflection at its front, absorbs 11.2. With only the radiative loss of a perfect absorber with that gap, a film's efficiency would be 17.9%.", "The remaining notes are on the crystal's structure and ground state.", "The crystal lies 34 meV per atom above another structure of this formula, one built by analogy with a form of SrMg₃SiN₄, in space group I4_1/a."]}, "run_times": {"this_property": ["HSE06 single point with band energies (9 atoms, 144 k-points, bands at 4 k-points): 24 s on 16 vCPUs (AMD EPYC).", "r²SCAN single point with independent-particle optics (9 atoms, 160 k-points, 80-point k-mesh for the optics, 70 bands, k·p interpolation between the k-points): 35 s on 4 vCPUs (AMD EPYC).", "r²SCAN single point with independent-particle optics (9 atoms, 160 k-points, 1 k-point for the optics, 18 empty bands): 23 s on 4 vCPUs (AMD EPYC).", "Together these used 10 vCPU-minutes."]}}